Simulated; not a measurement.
{"formula": "C11H14N2O4", "space_group": "P2_1", "property": "band gap under pressure", "method": {"name": "r²SCAN+rVV10, from cells of slightly less and more volume with the shape and atoms relaxed, at 0 K", "program": "dft", "known_error": "In our tests of r²SCAN on nine mostly stiff crystals without moments, the gap's dE/d ln V was on average 1.0 eV from the measured one and its dE/dP 7 meV per GPa, though a soft crystal's error per GPa can be many times that."}, "notes": ["Its molecules, chains or layers are only weakly bound to one another, so the modulus, and any slope per GPa, is rough.", "The remaining notes are on the crystal's structure and ground state.", "In a crystal of molecules, the gap in r²SCAN+rVV10 was typically 35 to 45% narrower than by G₀W₀ in our tests."], "caution": "Some of these results are doubtful; see the notes after them.", "values": {"gap_slope_with_pressure_meV_per_GPa": -41.2, "gap_slope_with_log_volume_eV": 0.57, "least_direct_gap_slope_with_log_volume_eV": 0.57, "hydrostatic_bulk_modulus_GPa": 13.9}, "structure": {"cell": {"a": 3.999, "b": 15.918, "c": 8.391, "beta": 96.76}, "sites": [["C", "2a", -0.0134, 0, 0.301], ["C", "2a", 0.0131, 0.148, 0.364], ["C", "2a", 0.0633, 0.928, 0.2018], ["C", "2a", 0.0814, 0.0809, 0.2668], ["C", "2a", 0.1653, 0.6364, 0.499], ["C", "2a", 0.1767, 0.4863, 0.5617], ["C", "2a", 0.1992, 0.6631, 0.1133], ["C", "2a", 0.2492, 0.5519, 0.4659], ["C", "2a", 0.2825, 0.8855, 0.9625], ["C", "2a", 0.4135, 0.9295, 0.8239], ["C", "2a", 0.4262, 0.6879, 0.2645], ["H", "2a", 0.0094, 0.7112, 0.0813], ["H", "2a", 0.0726, 0.6031, 0.1276], ["H", "2a", 0.0573, 0.8483, 0.9253], ["H", "2a", 0.1648, 0.7572, 0.4276], ["H", "2a", 0.2165, 0.0934, 0.1653], ["H", "2a", 0.2437, 0.4227, 0.5316], ["H", "2a", 0.2168, 0.9684, 0.7596], ["H", "2a", 0.378, 0.5394, 0.3624], ["H", "2a", 0.3509, 0.6567, 0.0138], ["H", "2a", 0.373, 0.4694, 0.1321], ["H", "2a", 0.3746, 0.1415, 0.7084], ["H", "2a", 0.4711, 0.8448, 0.0279], ["H", "2a", 0.4508, 0.2477, 0.7538], ["H", "2a", 0.4959, 0.8835, 0.7406], ["O", "2a", 0.0111, 0.8549, 0.2347], ["O", "2a", 0.0655, 0.2913, 0.3987], ["O", "2a", 0.1965, 0.9515, 0.0699], ["O", "2a", 0.3109, 0.2332, 0.2101], ["N", "2a", 0.1358, 0.2284, 0.3216], ["N", "2a", 0.2512, 0.699, 0.4056]], "relaxed_in": "r²SCAN+rVV10", "starting_structure": "a measured one from the Crystallography Open Database"}, "ground_state": {"method": "r²SCAN+rVV10", "program": "dft", "energy_above_hull_meV_per_atom": 268, "band_gap_eV": 2.13, "magnetic_order": "none"}, "notes_on_the_results": {"notes": ["With 2% less and more volume (steps of 0.02 in ln V), and the shape and atoms relaxed, the pressure changes by +0.30 and −0.25 GPa, which is a bulk modulus of 13.9 GPa. Each 1% of volume changes a by 0.62%, b by 0.22% and c by 0.16%, and the angles too.", "The r²SCAN+rVV10 gap changes by −11 meV when squeezed and by +11 meV when stretched, so dE/d ln V is 0.57 eV and dE/dP is −41.2 meV per GPa.", "The gap stays direct, so the least direct gap has nearly the same slope.", "A slope of under 1 eV in the volume is within the method's error, so even its sign is unsure.", "The remaining notes are on the crystal's structure and ground state.", "Its volume ends 8% smaller than in the measured structure from which it began. The calculation leaves out thermal and zero-point expansion."]}, "run_times": {"this_property": ["r²SCAN+rVV10 relaxation in a fixed cell, 7 runs (62 atoms, 80 k-points): from 39 s (1 step) to 3.2 min (10 steps) on 16 vCPUs (Intel Xeon), summing to 15 min.", "r²SCAN+rVV10 single point with band energies, 3 runs (62 atoms, 20 k-points, bands at 57 k-points): 39 to 47 s each on 16 vCPUs (Intel Xeon), summing to 2.2 min.", "Together these used 4.5 vCPU-hours."]}}